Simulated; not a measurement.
{"formula": "C14H26NiO6", "space_group": "P-1", "property": "effective masses", "method": {"name": "r²SCAN+rVV10 without spin–orbit coupling or phonons, as the bare bands' conductivity masses, averaged over each edge's carriers at 300 K", "program": "The DFT code and BoltzTraP2 26.3.1"}, "notes": ["A carrier's mass is the harmonic mean over directions.", "The distance to the next band is the least at one k-point, among the states within 0.1 eV of the edge.", "A density-of-states mass is that of one band with both spins which would hold as many carriers.", "The moments are held in their order, which a real crystal may have lost at 300 K. Another order, even of nearly the same energy, can halve or double a heavy mass.", "Values are capped at 50 mₑ. A heavier mass is only rough, and the interpolation's noise can make it far too light.", "Coordinates of k are in the reciprocal axes of the conventional cell.", "The remaining notes are on the crystal's structure and ground state.", "Without a U, the gap in r²SCAN+rVV10 of a compound with moments on an open d shell can be several times too narrow.", "r²SCAN+rVV10 can choose the wrong magnetic order, or give one to a crystal that really has none."], "caution": "Some of these results are doubtful; see the notes after them.", "structure": {"cell": {"a": 5.2, "b": 8.632, "c": 9.044, "alpha": 74.99, "beta": 81.15, "gamma": 76.64}, "sites": [["Ni", "1a", 0, 0, 0], ["H", "2i", 0.0212, 0.5308, 0.3266], ["H", "2i", 0.2149, 0.798, 0.493], ["H", "2i", 0.1817, 0.1874, 0.2649], ["H", "2i", 0.2047, 0.5692, 0.8147], ["H", "2i", 0.2526, 0.5874, 0.4937], ["H", "2i", 0.2277, 0.9124, 0.6834], ["H", "2i", 0.2551, 0.4599, 1.0071], ["H", "2i", 0.3062, 0.1469, 0.4458], ["H", "2i", 0.3749, 0.3174, 0.2994], ["H", "2i", 0.4248, 0.0435, 0.7093], ["H", "2i", 0.4949, 0.7012, 0.3914], ["H", "2i", 0.497, 0.4186, 0.8578], ["H", "2i", 0.4989, 0.855, 0.9478], ["C", "2i", -0.003, 0.3491, 0.7504], ["C", "2i", 0.1378, 0.7604, 0.2818], ["C", "2i", 0.1532, 0.3176, 0.8721], ["C", "2i", 0.2822, 0.7065, 0.4242], ["C", "2i", 0.2825, 0.4505, 0.8874], ["C", "2i", 0.3503, 0.1909, 0.3218], ["C", "2i", 0.4011, 0.9162, 0.7358], ["O", "2i", 0.1526, 0.9016, 0.2], ["O", "2i", 0.1997, 0.1819, 0.9711], ["O", "2i", 0.3384, 0.8619, 0.8985]], "relaxed_in": "r²SCAN+rVV10", "starting_structure": "a measured one from the Crystallography Open Database"}, "values": {"electron_mass_mₑ": 21, "electron_masses_by_direction_mₑ": {"at 25° from a": 12, "at 19° from [1−10]": 27, "at 13° from [01−1]": "over 50"}, "electron_density_of_states_mass_mₑ": 13, "effective_density_of_conduction_states_at_300_K_per_cm3": 1.2e+21, "conduction_bottom_at": "zone-boundary point k = (0.5, 0, 0.5)", "distance_to_the_next_conduction_band_of_its_spin_eV": 0.04, "distance_to_the_conduction_bottom_of_the_other_spin_eV": 0.0, "hole_mass_mₑ": 28, "hole_masses_by_direction_mₑ": {"at 2° from [1−11]": 15, "at 23° from a": 28, "at 2° from [1−1−1]": "over 50"}, "hole_density_of_states_mass_mₑ": 8.5, "effective_density_of_valence_states_at_300_K_per_cm3": 6.2e+20, "valence_top_at": "zone-boundary point k = (0.5, 0, 0)", "distance_to_the_next_valence_band_of_its_spin_eV": 0.54, "distance_to_the_valence_top_of_the_other_spin_eV": 0.34}, "ground_state": {"method": "r²SCAN+rVV10", "program": "dft", "energy_above_hull_meV_per_atom": 116, "magnetic_order": "ferromagnetic", "kind_of_order_is_decided_in_this_method": false}, "notes_on_the_results": {"notes": ["The conduction band comes within 0.02 eV of its bottom at a point near k = (0.5, 0.33, 0.33) too.", "Electrons, whose edge lies at the zone-boundary point k = (0.5, 0, 0.5): 11.8 mₑ at 25° from a, 27.1 at 19° from [1−10] and 51 at 13° from [01−1], with a harmonic mean of 21.2. Their band comes within 0.02 eV of that edge at a point near k = (0.5, 0.33, 0.33), where the gap counts as direct. Their density-of-states mass, that of one band with both spins which would hold as many carriers as all their valleys do, is 13.4 mₑ. At the edge's own wavevector, the next band of its spin lies 0.11 eV higher. Among the states within 0.1 eV of the edge, that vertical distance falls to about 0.04 eV. The other spin's edge lies at about the same level.", "The valence band comes within 0.02 eV of its top at a point near k = (0.5, 0.33, 0.33) too.", "Holes, whose edge lies at the zone-boundary point k = (0.5, 0, 0): 15.0 mₑ at 2° from [1−11], 28.5 at 23° from a and 240 at 2° from [1−1−1], with a harmonic mean of 28.3. Their band comes within 0.02 eV of that edge at a point near k = (0.5, 0.33, 0.33), where the gap counts as direct. Their density-of-states mass, that of one band with both spins which would hold as many carriers as all their valleys do, is 8.52 mₑ. At the edge's own wavevector, the next band of its spin lies 0.68 eV lower. Among the states within 0.1 eV of the edge, that vertical distance falls to about 0.54 eV. The other spin's edge lies about 0.34 eV lower.", "HSE06 puts the conduction bottom at zone-boundary point k = (0.5, 0.5, 0.5), so the electrons' masses may differ from these.", "HSE06 puts the valence top in the other spin, so the holes' masses may differ from these.", "The remaining notes are on the crystal's structure and ground state.", "Its volume ends 7% smaller than in the measured structure from which it began. The calculation leaves out thermal and zero-point expansion.", "The magnetic order is undecided, since the lowest states are too close to rank with confidence."], "on_the_method": {"known_error": "We have no test on magnets or on crystals of molecules or on bands as narrow as its electrons' and holes', whose masses depend strongly on the functional, and whose real carriers often hop as small polarons."}}, "run_times": {"this_property": ["r²SCAN+rVV10 single point with band energies, 5 runs (47 atoms, 120 k-points, spin-polarised): from 25 s (bands at 1 k-point) to 80 s (bands at 320 k-points) on 16 vCPUs (AMD EPYC), summing to 4.9 min.", "BoltzTraP2, band interpolation and Boltzmann transport (47 atoms, 7 bands, 273 irreducible k-points): 3 s on 4 vCPUs (Intel Xeon).", "Together these used 79 vCPU-minutes."]}}